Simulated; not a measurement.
{"material": "amorphous SiO₂/largely crystalline HfO₂ with an oxide layer of 75% Zr and 25% Y", "family": "dipole layers between amorphous silica and largely crystalline hafnia", "design": {"dopant": "Y", "codopant": "Zr", "share": 75}, "added_cations_1e14_per_cm2": {"Y": 1.81, "Zr": 5.44}, "method": "Learned potentials made this structure. NEP89 quenched the two films, and PET-MAD relaxed them, and then, with every mass set to 25 u, melted the middle of the stack at 5000 K, held it at 3200 K for 4.5 ps, cooled it to 1400 K in 9 ps and then to 100 K, and relaxed it. r²SCAN at 500 eV (PAW, Γ point, dipole correction) then relaxed it for up to 12 steps, towards 0.12 eV/Å. Atoms tagged 0 stayed where the potentials put them, and those tagged 2 moved as one body. The undoped stacks' and crystalline oxides' values were calculated beforehand in the DFT code, with the same PAW files. A threshold shift is the vacuum step of a blank, which is the same stack with a layer of HfO₂, less this stack's.", "check_against_measurements": "This method missed its check: for six elements, differences between mean shifts were 0.32 V off, where 0.25 was allowed and predicting no change gives 0.44. That supports a large change's direction, and not its size. The other quantities are unchecked. Measured with Y alone, in other stacks: −0.14 V for 0.1 nm of its oxide, and −0.22 V for 0.7 nm (Zheng et al., IEEE Transactions on Electron Devices, 2022). No measured shift was compared for Zr.", "limits": "There is no silicon channel, gate metal or fixed charge, and the layer was put at the interface by hand. The potentials have no explicit long-range electrostatics. PET-MAD's energies favour large dipoles more than r²SCAN's do, so it probably exaggerates differences between layers. The slab's free faces can set its gap. The melt's height is fixed by an assumed volume for each oxide, which the added thickness mostly repeats.", "note": "This is one small glass. Its step scatters from glass to glass by 0.6 to 1.2 V, depending on the layer, so only the mean of many is a prediction. A state's shares are as the DFT code divides it among the atoms, and another division would give other shares.", "zero_of_the_shifts": "The blank only adds HfO₂ to HfO₂, which should shift nothing, yet its vacuum step lies 0.26 ± 0.05 V from that of the stack with no layer, for an unknown cause. So the zero of these shifts is unsure by about that much, and those from the blank were mostly more negative than the measured ones. This layer's mean shift is negative from the blank and positive from the stack with no layer, so the calculation doesn't show which way it moves a threshold.", "threshold_shift_of_all_cells_V": {"mean": -0.12, "standard_error": 0.061, "cells": 127, "mean_from_the_stack_with_no_layer": 0.141}, "r2SCAN": {"vacuum_step_hafnia_less_silica_eV": -0.654, "slab_gap_eV": 4.143, "highest_filled_state_shares": {"Si": 0.0, "O": 0.95, "Hf": 0.05, "Zr": 0.01, "Y": 0.0}, "lowest_empty_state_shares": {"Si": 0.01, "O": 0.39, "Hf": 0.1, "Zr": 0.48, "Y": 0.01}, "threshold_shift_V": -1.259, "largest_force_left_eV_per_angstrom": 0.06, "dopants": {"Y": {"effective_coordination_number": 4.68, "oxygen_bond_angstrom": 2.257, "share_of_its_oxygens_on_Si": 0.73, "share_of_its_oxygens_on_Hf": 0.18}, "Zr": {"effective_coordination_number": 5.09, "oxygen_bond_angstrom": 2.065, "share_of_its_oxygens_on_Si": 0.36, "share_of_its_oxygens_on_Hf": 0.52}}, "Si_O_Si_bridges": 42, "oxygens_on_one_Si": 12, "O_O_bonds": 0}, "structure_from_the_learned_potentials": {"cell_angstrom": [10.5, 10.5, 29.0], "elements": "Si Si O O O O Si Si O Si Si Si O O Si O O O O O Si Si Si O Si Si O O Si Si O Si O O O O O Si Si O O O O O O O O O O O Si O Si O O O Si O O O Si O O O O O O O O Si Si O O O O O O O O Hf Hf O Hf Hf O O Hf O O Hf Hf O O O Hf O O O O O O O Hf O O Hf Hf Hf Hf O O Hf Hf O O O Hf Hf O O O O O O Hf O O Hf Hf O O O O Hf O O Hf O O O Hf O Hf O O Zr O O Zr Zr O O O O O O O Zr Y O O O Zr Zr O O Y", "tags": "01010001011101111101010101100000111011110001101110110101101000011001101012222211222222211221121212121111111222211221222111212212121221111122111111111111111111111111111", "positions_angstrom": [[0.085, 1.847, 6.176], [0.107, 8.882, 9.608], [5.733, 1.923, 8.838], [1.61, 3.039, 11.428], [9.48, 2.924, 5.545], [9.494, 8.159, 6.116], [8.336, 3.964, 6.171], [2.255, 10.156, 11.607], [6.788, 7.422, 5.886], [3.11, 2.546, 11.086], [6.855, 0.902, 9.508], [2.199, 0.194, 14.531], [6.843, 3.628, 5.597], [2.598, 6.819, 11.141], [3.926, 7.727, 11.154], [2.939, 4.041, 14.194], [4.342, 3.214, 16.22], [10.43, 9.196, 16.376], [8.656, 5.58, 6.067], [8.32, 7.781, 18.314], [0.212, 9.227, 6.467], [0.549, 4.128, 10.871], [4.4, 2.756, 8.443], [9.855, 3.453, 10.002], [8.275, 7.118, 6.548], [7.728, 8.477, 9.345], [7.663, 9.219, 15.28], [4.267, 8.167, 5.104], [3.259, 9.254, 5.855], [3.869, 7.798, 8.223], [1.657, 8.867, 5.743], [5.261, 3.991, 5.858], [8.621, 0.492, 12.801], [7.171, 7.642, 10.632], [1.137, 9.636, 10.592], [4.216, 2.88, 5.233], [6.807, 9.805, 8.964], [7.251, 1.251, 12.567], [6.649, 6.99, 12.01], [3.572, 3.25, 9.706], [1.594, 2.156, 5.627], [10.28, 0.24, 5.98], [2.362, 7.375, 8.651], [3.512, 9.121, 11.909], [9.32, 7.257, 14.401], [8.092, 7.309, 8.168], [8.316, 1.528, 9.166], [2.958, 0.934, 10.962], [6.01, 4.229, 14.288], [3.715, 9.208, 7.425], [7.314, 4.273, 13.286], [4.566, 7.982, 9.678], [5.203, 6.975, 5.784], [7.192, 5.492, 12.209], [8.313, 3.641, 7.752], [4.341, 5.772, 16.548], [7.769, 7.642, 14.796], [0.012, 2.103, 7.777], [9.071, 9.234, 9.856], [4.516, 6.73, 7.223], [3.172, 1.799, 5.904], [5.078, 5.465, 5.158], [3.427, 1.845, 7.515], [1.337, 5.02, 9.745], [0.209, 7.311, 9.992], [3.462, 0.288, 5.347], [4.916, 3.97, 7.47], [3.627, 0.88, 14.258], [6.588, 0.813, 11.126], [9.313, 2.744, 8.646], [1.633, 6.58, 9.855], [0.502, 9.185, 8.085], [2.851, 7.971, 18.042], [4.345, 4.307, 22.083], [1.868, 2.551, 23.84], [4.677, 6.056, 23.894], [9.927, 2.549, 23.895], [1.868, 6.054, 23.841], [8.98, 1.294, 15.724], [9.46, 5.974, 18.577], [3.234, 9.553, 22.368], [7.117, 9.555, 23.839], [5.822, 7.802, 23.469], [0.57, 4.298, 23.47], [4.344, 0.804, 22.084], [1.817, 7.804, 21.882], [0.57, 7.8, 23.469], [5.749, 6.108, 20.053], [0.342, 7.474, 18.106], [0.573, 0.799, 23.47], [8.485, 9.552, 22.367], [10.391, 4.203, 18.124], [7.666, 5.025, 17.919], [9.597, 0.801, 22.082], [3.821, 2.538, 18.175], [7.067, 7.8, 21.882], [5.368, 7.856, 18.298], [1.868, 9.552, 23.84], [0.464, 2.463, 20.163], [7.119, 6.055, 23.842], [8.583, 4.517, 14.231], [3.014, 9.462, 20.207], [6.906, 4.423, 19.73], [3.018, 2.612, 20.08], [5.75, 9.605, 20.008], [1.632, 7.754, 19.804], [1.348, 4.154, 19.771], [3.233, 6.056, 22.368], [5.82, 0.802, 23.47], [4.676, 9.552, 23.894], [7.115, 2.552, 23.839], [6.855, 7.852, 19.736], [9.572, 9.458, 18.294], [9.928, 6.05, 23.892], [1.817, 4.303, 21.884], [6.989, 6.513, 15.626], [8.484, 2.55, 22.368], [8.484, 6.05, 22.367], [4.674, 2.556, 23.896], [8.297, 9.575, 20.226], [5.397, 1.242, 18.64], [2.735, 4.634, 18.265], [9.595, 4.298, 22.084], [7.752, 2.592, 20.129], [3.234, 2.555, 22.367], [7.067, 0.802, 21.883], [2.905, 0.631, 18.24], [5.819, 4.304, 23.471], [1.47, 0.801, 19.732], [7.064, 4.304, 21.884], [8.275, 5.97, 20.239], [1.817, 0.805, 21.883], [9.595, 7.801, 22.08], [6.166, 4.734, 16.405], [6.863, 2.805, 16.51], [3.027, 6.256, 20.234], [7.028, 0.718, 19.781], [7.384, 2.878, 12.496], [4.346, 7.804, 22.081], [9.927, 9.55, 23.894], [4.376, 9.703, 18.523], [0.422, 5.973, 20.059], [4.264, 6.119, 18.614], [7.898, 0.196, 18.0], [5.024, 6.984, 12.04], [10.337, 5.398, 14.121], [6.93, 7.903, 13.341], [0.1, 4.989, 12.176], [2.51, 4.493, 16.068], [4.438, 2.83, 14.113], [0.453, 9.472, 19.798], [1.5, 10.323, 13.054], [5.265, 10.173, 16.483], [5.287, 4.155, 18.503], [0.459, 3.959, 15.371], [6.243, 0.951, 13.906], [2.669, 9.25, 15.177], [7.058, 0.929, 16.315], [9.67, 10.199, 14.448], [0.987, 0.956, 15.217], [0.058, 0.859, 18.128], [4.259, 2.835, 12.146], [1.531, 8.022, 16.448], [0.065, 2.346, 16.701], [2.013, 2.668, 17.029], [1.415, 6.331, 15.445], [5.111, 9.571, 14.513]]}, "structure_after_r2SCAN": {"cell_angstrom": [10.5, 10.5, 29.0], "elements": "Si Si O O O O Si Si O Si Si Si O O Si O O O O O Si Si Si O Si Si O O Si Si O Si O O O O O Si Si O O O O O O O O O O O Si O Si O O O Si O O O Si O O O O O O O O Si Si O O O O O O O O Hf Hf O Hf Hf O O Hf O O Hf Hf O O O Hf O O O O O O O Hf O O Hf Hf Hf Hf O O Hf Hf O O O Hf Hf O O O O O O Hf O O Hf Hf O O O O Hf O O Hf O O O Hf O Hf O O Zr O O Zr Zr O O O O O O O Zr Y O O O Zr Zr O O Y", "tags": "01010001011101111101010101100000111011110001101110110101101000011001101012222211222222211221121212121111111222211221222111212212121221111122111111111111111111111111111", "positions_angstrom": [[0.085, 1.847, 6.176], [0.136, 8.902, 9.616], [5.733, 1.923, 8.838], [1.655, 3.045, 11.398], [9.48, 2.924, 5.545], [9.494, 8.159, 6.116], [8.336, 3.964, 6.171], [2.35, 10.206, 11.511], [6.788, 7.422, 5.886], [3.163, 2.587, 11.032], [6.872, 0.919, 9.478], [2.458, 0.373, 14.395], [6.843, 3.628, 5.597], [2.665, 6.781, 11.132], [3.984, 7.706, 11.14], [3.193, 4.256, 14.008], [4.561, 3.371, 16.023], [10.712, 9.381, 16.133], [8.656, 5.58, 6.067], [8.606, 7.984, 18.071], [0.212, 9.227, 6.467], [0.603, 4.126, 10.804], [4.4, 2.756, 8.443], [9.882, 3.445, 9.987], [8.275, 7.118, 6.548], [7.754, 8.527, 9.297], [7.951, 9.422, 15.083], [4.267, 8.167, 5.104], [3.259, 9.254, 5.855], [3.869, 7.798, 8.223], [1.657, 8.867, 5.743], [5.261, 3.991, 5.858], [8.85, 0.667, 12.605], [7.157, 7.746, 10.571], [1.176, 9.697, 10.557], [4.216, 2.88, 5.233], [6.833, 9.844, 8.898], [7.458, 1.395, 12.437], [6.731, 7.094, 11.964], [3.55, 3.32, 9.648], [1.594, 2.156, 5.627], [10.28, 0.24, 5.98], [2.362, 7.375, 8.651], [3.567, 9.135, 11.814], [9.53, 7.427, 14.18], [8.092, 7.309, 8.168], [8.332, 1.528, 9.137], [3.06, 0.972, 10.853], [6.222, 4.41, 14.1], [3.715, 9.208, 7.425], [7.546, 4.408, 13.137], [4.598, 7.956, 9.654], [5.203, 6.975, 5.784], [7.406, 5.648, 12.094], [8.313, 3.641, 7.752], [4.619, 5.945, 16.314], [8.008, 7.844, 14.629], [0.012, 2.103, 7.777], [9.098, 9.259, 9.833], [4.516, 6.73, 7.223], [3.172, 1.799, 5.904], [5.078, 5.465, 5.158], [3.427, 1.845, 7.515], [1.36, 5.027, 9.666], [0.258, 7.346, 10.05], [3.462, 0.288, 5.347], [4.916, 3.97, 7.47], [3.868, 1.053, 14.047], [6.665, 0.856, 11.1], [9.313, 2.744, 8.646], [1.66, 6.577, 9.864], [0.502, 9.185, 8.085], [3.14, 8.162, 17.805], [4.648, 4.524, 21.832], [2.171, 2.769, 23.59], [4.98, 6.274, 23.644], [10.23, 2.766, 23.645], [2.171, 6.271, 23.591], [9.253, 1.51, 15.505], [9.751, 6.185, 18.349], [3.537, 9.771, 22.117], [7.42, 9.772, 23.589], [6.125, 8.02, 23.219], [0.874, 4.516, 23.22], [4.648, 1.022, 21.833], [2.12, 8.021, 21.632], [0.873, 8.017, 23.219], [6.043, 6.319, 19.8], [0.628, 7.676, 17.875], [0.876, 1.017, 23.22], [8.788, 9.77, 22.117], [10.659, 4.415, 17.899], [7.961, 5.213, 17.688], [9.9, 1.018, 21.832], [4.113, 2.728, 17.958], [7.37, 8.017, 21.632], [5.661, 8.071, 18.06], [2.171, 9.769, 23.59], [0.762, 2.666, 19.912], [7.422, 6.272, 23.592], [8.793, 4.634, 14.114], [3.315, 9.674, 19.962], [7.196, 4.631, 19.491], [3.31, 2.835, 19.848], [6.06, 9.815, 19.773], [1.926, 7.952, 19.567], [1.636, 4.36, 19.533], [3.537, 6.273, 22.118], [6.123, 1.02, 23.22], [4.979, 9.77, 23.644], [7.418, 2.769, 23.589], [7.146, 8.06, 19.492], [9.861, 9.662, 18.07], [10.231, 6.268, 23.642], [2.12, 4.52, 21.634], [7.271, 6.702, 15.468], [8.787, 2.767, 22.118], [8.788, 6.268, 22.117], [4.977, 2.773, 23.645], [8.605, 9.791, 19.971], [5.688, 1.444, 18.415], [3.015, 4.885, 18.037], [9.898, 4.516, 21.833], [8.048, 2.805, 19.876], [3.537, 2.772, 22.117], [7.37, 1.019, 21.633], [3.196, 0.829, 17.994], [6.122, 4.521, 23.221], [1.764, 0.999, 19.488], [7.368, 4.522, 21.634], [8.563, 6.177, 19.996], [2.12, 1.022, 21.632], [9.898, 8.019, 21.83], [6.452, 4.924, 16.205], [7.107, 2.993, 16.261], [3.33, 6.474, 19.996], [7.331, 0.93, 19.532], [7.572, 3.025, 12.313], [4.649, 8.022, 21.831], [10.23, 9.768, 23.644], [4.676, 9.908, 18.301], [0.71, 6.184, 19.828], [4.555, 6.333, 18.377], [8.19, 0.4, 17.756], [5.106, 7.016, 12.043], [10.537, 5.56, 13.973], [7.04, 8.071, 13.237], [0.19, 5.071, 12.048], [2.75, 4.691, 15.883], [4.666, 3.018, 13.954], [0.755, 9.665, 19.56], [1.658, 10.446, 12.975], [5.544, 10.364, 16.28], [5.572, 4.352, 18.272], [0.714, 4.137, 15.19], [6.505, 1.135, 13.805], [2.978, 9.436, 15.008], [7.328, 1.118, 16.077], [9.954, 10.419, 14.246], [1.288, 1.177, 15.092], [0.328, 1.042, 17.918], [4.372, 2.9, 12.005], [1.801, 8.199, 16.229], [0.314, 2.556, 16.53], [2.244, 2.904, 16.912], [1.648, 6.512, 15.23], [5.342, 9.746, 14.332]]}, "run_times": ["melt and quench of 2 cells with the learned potential PET-MAD, 64 runs (167 atoms): 2,131 to 6,857 s each on 4 vCPUs (AMD EPYC, Intel Xeon).", "r²SCAN relaxation, 127 runs (167 atoms): 118 to 1,053 s each on 16 vCPUs (AMD EPYC, Intel Xeon).", "HSE06 single point, 4 runs (167 atoms): 379 to 1,100 s each on 16 vCPUs (AMD EPYC)."]}